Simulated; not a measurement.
{"formula": "ScPd2AgGa2", "space_group": "P-3m1", "property": "Bader charges", "method": {"name": "r²SCAN, with Bader's analysis of the density", "program": "our DFT code", "known_error": "In our tests on over 100 crystals, our DFT code's and VASP's mean charges of an element differed by 0.01 e in the median, and by about 0.3 e at most, in perchlorates, where our DFT code's match a calculation with all the electrons."}, "notes": ["A Bader charge is not an oxidation state: in a salt it's usually smaller, and in an alloy it also counts how the atoms share the space.", "Our own script averages the atoms' charges, and gives any maximum of the density on a bond between two like atoms of a non-metal or metalloid to those atoms.", "Electrons between the atoms, as in an electride, count as an atom's unless the density has a maximum there."], "values": {"mean_charges_e": {"Sc": 1.63, "Pd": -0.9, "Ag": -0.19, "Ga": 0.18}, "mean_basin_volumes_Å3": {"Sc": 10.9, "Pd": 20.0, "Ag": 17.1, "Ga": 15.0}}, "structure": {"cell": {"a": 4.4, "c": 5.853}, "sites": [["Sc", "1a", 0, 0, 0], ["Pd", "2d", "1/3", "2/3", 0.264], ["Ag", "1b", 0, 0, 0.5], ["Ga", "2d", "1/3", "2/3", 0.7387]], "relaxed_in": "r²SCAN", "starting_structure": "a calculated one from the Alexandria database"}, "ground_state": {"method": "r²SCAN", "program": "our DFT code", "energy_above_hull_meV_per_atom": 64, "magnetic_order": "none"}, "run_times": {"this_property": ["Our DFT code, r²SCAN single point with Bader charges (6 atoms, 972 k-points): 18 s on 4 vCPUs (AMD EPYC)."]}}